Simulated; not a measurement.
{"formula": "Ti6CuZn", "space_group": "P4/mmm", "property": "relaxed structure and formation energy", "method": {"name": "r²SCAN", "program": "dft", "known_error": "On alloys and other crystals with few anions or none in our tests, it missed measured formation enthalpies by 0.05 eV per atom and volumes by 1.5% on average. Its competing phases and elements may have used any of our builds. Put on one zero, their energies agreed within 0.13 meV per atom in nine of ten, but about one magnetic run in fifty ended in another state."}, "notes": ["A learned potential took the relaxation's first steps, and DFT finished it. No distortion of lower symmetry was looked for, except any that an order of spins or orbitals brings, so the crystal may be unstable against one.", "The hull is built from a list of measured and predicted phases of these elements, in the same method. Most of those were relaxed by a learned potential and then loosely by DFT, which in a few left the potential's cell as it was.", "In our tests the cohesive energies of 22 transition metals missed by 0.4 eV per atom on average, and a compound carries its elements' errors in proportion.", "The states at the Fermi level are averaged over about 0.1 eV.", "A label such as Ti1 counts that element's sites, in the structure's order.", "The formation energy is relative to ω-Ti (lower in r²SCAN than its usual form), fcc Cu and hcp Zn.", "Our list of phases has no other structure of this formula, so none was compared."], "caution": "Some of these results are doubtful; see the notes after them.", "values": {"formation_energy_eV_per_atom": -0.037, "energy_above_hull_meV_per_atom": 74, "cohesive_energy_eV_per_atom": 4.22, "band_gap_eV": 0.0, "states_at_fermi_level_per_eV_per_atom": 1.2, "unenhanced_sommerfeld_coefficient_mJ_per_K2_per_mol_of_atoms": 2.83, "density_g_per_cm3": 5.45, "volume_Å3_per_atom": 15.86, "magnetic_order": "antiferromagnetic", "kind_of_order_is_decided_in_this_method": true, "net_moment_μB_per_formula_unit": 0.0, "dimensions_of_bonding": 3, "is_polar": false, "nearest_neighbours_Å": {"Ti–Cu": 2.8, "Ti–Ti": 2.8, "Ti–Zn": 2.82}, "neighbours": {"Ti1": "8 Ti at 2.80 Å and 4 Cu at 2.82 Å [cuboctahedron]", "Ti2": "4 Zn at 2.82 Å and 8 Ti at 2.84 Å [cuboctahedron]", "Ti3": "8 Ti (2 at 2.80, 4 at 2.82 and 2 at 2.84 Å), 2 Cu at 2.80 Å and 2 Zn at 2.84 Å [cuboctahedron]", "Cu": "12 Ti (8 at 2.80 and 4 at 2.82 Å) [cuboctahedron]", "Zn": "12 Ti (4 at 2.82 and 8 at 2.84 Å) [cuboctahedron]"}, "shortest_distances_of_other_pairs_Å": {"Cu–Zn": 3.99, "Cu–Cu": 3.99, "Zn–Zn": 3.99}, "lowest_mixture_of_other_formulas": [{"formula": "Ti8Cu3Zn", "space_group": "P4/mmm", "share_of_atoms": 0.5, "formation_energy_eV_per_atom": -0.131, "structure_is_by_analogy": true}, {"formula": "Ti2Zn", "space_group": "I4/mmm", "share_of_atoms": 0.25, "formation_energy_eV_per_atom": -0.18, "structure_is_from": "the Materials Project"}, {"formula": "Ti", "share_of_atoms": 0.25}], "energy_above_that_mixture_meV_per_atom": 74}, "structure": {"cell": {"a": 3.989, "c": 7.976}, "sites": [["Ti", "1a", 0, 0, 0], ["Ti", "1b", 0, 0, 0.5], ["Ti", "4i", 0, 0.5, 0.247], ["Cu", "1c", 0.5, 0.5, 0], ["Zn", "1d", 0.5, 0.5, 0.5]], "relaxed_in": "r²SCAN", "before_relaxation": {"source": "a calculated one from the Alexandria database", "space_group": "P4/mmm", "cell": {"a": 3.997, "c": 7.998}, "sites": [["Ti", "1a", 0, 0, 0], ["Ti", "1b", 0, 0, 0.5], ["Ti", "4i", 0, 0.5, 0.2471], ["Cu", "1c", 0.5, 0.5, 0], ["Zn", "1d", 0.5, 0.5, 0.5]]}}, "notes_on_the_results": {"notes": ["DFT often gives a metal weak moments that the real one lacks, so this one's may not be real.", "In its magnetic order, a distortion strains the crystal by up to 0.3%, which is averaged out in the structure that is given."]}, "run_times": {"relaxation_and_ground_state": ["The learned potential PET-MAD, first guess at the structure, which DFT may not use (8 atoms): 9 s on 4 vCPUs (Intel Xeon).", "r²SCAN single point, 10 runs (8 atoms): from 6 s (384 k-points, light settings) to 53 s (810 k-points, spin-polarised) on 4 vCPUs (AMD EPYC), summing to 3.9 min.", "r²SCAN single point, 8 runs (16 atoms, spin-polarised): from 9 s (196 k-points, light settings) to 50 s (400 k-points) on 16 vCPUs, summing to 3.3 min.", "r²SCAN relaxation, 3 runs (spin-polarised, 4 steps): from 12 s (8 atoms, 294 k-points) to 39 s (16 atoms, 160 k-points) on 16 vCPUs (AMD EPYC), summing to 65 s.", "r²SCAN single point with band energies (16 atoms, 400 k-points, bands at 170 k-points, spin-polarised): 43 s on 16 vCPUs (AMD EPYC).", "Together these used 98 vCPU-minutes."]}}